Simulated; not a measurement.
{"formula": "AlCrF5", "space_group": "Immm", "property": "dielectric response", "method": {"name": "r²SCAN+U (U = 1 eV on Cr) finite displacements for the vibrations and the Born charges, by forces and Berry phases, and HSE06 perturbation theory for the electronic permittivity, at 0 K, in its magnetic order", "program": "dft", "known_error": "In our tests of this method on magnetic insulators in which HSE06 gave a value, most of them with a U, the electronic permittivity was typically 5% from the measured one (12 crystals, whose mean errors reached 10%), and the static one typically 7% (15, many measured at room temperature, whose mean errors reached 21%)."}, "notes": ["Perturbation theory here doesn't take r²SCAN with spin, so the electronic permittivity is HSE06's, on the same structure.", "The indices and the reflectance, at normal incidence, hold well below the gap and above the vibrations, and the polarisability is by Clausius and Mossotti's relation. A single permittivity is a mean over directions, and the single index and the reflectance follow from the mean electronic permittivity. The principal indices are listed lowest first, and the birefringence is their spread.", "Tensors have x along a and y in the plane of a and b, and a Born tensor is that of the atom at its site's listed position, with a row for each direction of the field. An element's sites are numbered in the structure's order.", "The listed frequencies are harmonic, at Γ and transverse, with each degenerate set given once, and a negative one is imaginary. Stability away from Γ wasn't calculated.", "The remaining notes are on the crystal's structure and ground state.", "In our tests on five chlorides and bromides, the gap in r²SCAN with a U was up to 1.5 eV too narrow. We have tested no fluoride, whose gap may be several eV too narrow.", "r²SCAN+U can choose the wrong magnetic order, or give one to a crystal that really has none."], "caution": "Some of these results are doubtful; see the notes after them.", "structure": {"cell": {"a": 3.611, "b": 6.213, "c": 7.468}, "sites": [["Al", "2a", 0, 0, 0], ["Cr", "2c", 0.5, 0.5, 0], ["F", "2b", 0, 0.5, 0.5], ["F", "4g", 0, 0.291, 0], ["F", "4i", 0, 0, 0.2393]], "relaxed_in": "r²SCAN+U (U = 1 eV on Cr)", "starting_structure": "a calculated one from the Materials Project"}, "values": {"static_permittivity": 5.61, "electronic_permittivity": 2.07, "ionic_permittivity": 3.54, "refractive_index": 1.44, "principal_refractive_indices": [1.43, 1.44, 1.443], "birefringence": 0.012, "reflectance_below_the_gap": 0.032, "electronic_polarisability_Å3_per_formula_unit": 5.25, "static_permittivity_tensor": [[5.38, 0, 0], [0, 7.0, 0], [0, 0, 4.45]], "electronic_permittivity_tensor": [[2.07, 0, 0], [0, 2.05, 0], [0, 0, 2.08]], "born_charges_e": [{"site": "Al", "mean": 3.09, "tensor": [[2.96, 0, 0], [0, 3.1, 0], [0, 0, 3.21]]}, {"site": "Cr", "mean": 2.23, "tensor": [[2.31, 0, 0], [0, 1.88, 0], [0, 0, 2.5]]}, {"site": "F1", "mean": -1.08, "tensor": [[-1.63, 0, 0], [0, -0.9, 0], [0, 0, -0.72]]}, {"site": "F2", "mean": -1.07, "tensor": [[-1.18, 0, 0], [0, -1.4, 0], [0, 0, -0.64]]}, {"site": "F3", "mean": -1.05, "tensor": [[-0.64, 0, 0], [0, -0.64, 0], [0, 0, -1.85]]}], "infrared_active_frequencies_cm-1": [166, 186, 207, 234, 259, 289, 346, 384, 475, 562, 636, 651], "permittivity_that_each_adds": [1.17, 0.27, 0.15, 0.0, 0.0, 0.41, 0.7, 0.02, 0.03, 0.31, 0.35, 0.13], "other_optical_frequencies_cm-1": [-25, 86, 206, 311, 465, 628], "highest_polar_longitudinal_frequency_cm-1": 798}, "ground_state": {"method": "r²SCAN+U", "program": "dft", "energy_above_hull_meV_per_atom": 29, "magnetic_order": "ferromagnetic", "kind_of_order_is_decided_in_this_method": false}, "notes_on_the_results": {"notes": ["Of the 3.54 that the ions add to the mean permittivity, 1.17 comes from the vibration at 166 cm⁻¹ (kinetic energy 55% Cr and 44% F), 0.70 from that at 346 cm⁻¹ (61% F and 32% Al) and 0.41 from that at 289 cm⁻¹ (61% F and 37% Cr).", "The lowest optical vibration's kinetic energy is 100% F, and the highest one's 76% F and 24% Al.", "The lowest frequency is too near zero to tell whether the crystal would distort, since for such a vibration a real one under 29 cm⁻¹ can't be told from an imaginary one.", "By site, the lowest vibration's kinetic energy is 56% F3 and 44% F2.", "The structure's symmetry forbids piezoelectricity.", "For comparison, the crystal was relaxed again and calculated wholly in PBEsol, with a U of 2.8 eV on Cr. Its volume there is 0.8% larger. Its gap on the k-mesh is then 1.68 eV. That gives a mean electronic permittivity of 2.24 and no firm static one, with the lowest vibration at 44i cm⁻¹. That relaxation, and any run in PBEsol with phonons or Berry phases, count in this record's times, but not in its values.", "The remaining notes are on the crystal's structure and ground state.", "The lowest calculated mixture of competing phases rests on the fitted energy of Cr, with which that metal's compounds are usually off by 0.1 eV for each of its atoms, and seldom by over 0.3. Alloys and other metal-rich compounds of Cr are left out in r²SCAN+U, and one of them might lower the mixture.", "The magnetic order is undecided, since the lowest states are too close to rank with confidence.", "The gap depends on the order: in r²SCAN+U and on the same k-points, another state, with opposed spins and no net moment, has a gap that is 0.17 eV wider."]}, "run_times": {"this_property": ["r²SCAN+U finite-difference Γ-point phonons with their ground state (7 atoms, 192 k-points, spin-polarised): 42 s on 16 vCPUs (AMD EPYC).", "r²SCAN+U single point with Berry-phase polarisation, 11 runs (7 atoms, 8×8×8 k-mesh, spin-polarised): 19 to 44 s each on 4 vCPUs (Intel Xeon), summing to 6.0 min.", "r²SCAN+U single point with Berry-phase polarisation, 2 runs (7 atoms, 8×8×8 k-mesh, spin-polarised): 13 to 22 s each on 16 vCPUs.", "HSE06 single point (7 atoms, 45 k-points, spin-polarised): 13 s on 16 vCPUs (AMD EPYC).", "HSE06 DFPT permittivity and Born charges with their ground state (7 atoms, 45 k-points, further k-points of its own for the field's response, spin-polarised): 76 s on 16 vCPUs (Intel Xeon).", "PBEsol+U single point, 5 runs (7 atoms, spin-polarised): from 5 s (72 k-points, light settings) to 10 s (500 k-points) on 4 vCPUs (AMD EPYC), summing to 35 s.", "PBEsol+U search for the lowest filling of the orbitals, 2 runs (7 atoms, 32 k-points, spin-polarised, light settings): 2 to 4 s each on 4 vCPUs (AMD EPYC).", "PBEsol+U relaxation (7 atoms, 144 k-points, spin-polarised, 6 steps): 14 s on 4 vCPUs (AMD EPYC).", "PBEsol+U single point with band energies, 2 runs (7 atoms, 500 k-points, spin-polarised): 11 s (bands at 23 k-points) and 16 s (bands at 140 k-points) on 4 vCPUs (AMD EPYC).", "PBEsol+U DFPT Γ-point phonons, permittivity and Born charges with their ground state (7 atoms, 192 k-points, further k-points of its own for the field's response, spin-polarised): 36 s on 16 vCPUs (Intel Xeon).", "Together these used 84 vCPU-minutes."]}}